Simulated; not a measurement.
{"formula": "SrCaBiSbO6", "space_group": "P222", "property": "Bader charges", "method": {"name": "r²SCAN, with Bader's analysis of the density", "program": "our DFT code", "known_error": "In our tests on over 100 crystals, our DFT code's and VASP's mean charges of an element differed by 0.01 e in the median, and by about 0.3 e at most, in perchlorates, where our DFT code's match a calculation with all the electrons."}, "notes": ["A Bader charge is not an oxidation state: in a salt it's usually smaller, and in an alloy it also counts how the atoms share the space.", "Our own script averages the atoms' charges, and gives any maximum of the density on a bond between two like atoms of a non-metal or metalloid to those atoms.", "The values leave out spin–orbit coupling.", "The remaining notes are on the crystal's structure and ground state.", "With spin–orbit coupling a gap in r²SCAN is usually too narrow, so it needn't be nearer the real one than the gap without."], "caution": "The crystal's structure or ground state is in some doubt; see the notes after the results.", "structure": {"cell": {"a": 8.337, "b": 8.335, "c": 8.292}, "sites": [["Sr", "1a", 0, 0, 0], ["Sr", "1b", 0.5, 0, 0], ["Sr", "1d", 0, 0, 0.5], ["Sr", "1h", 0.5, 0.5, 0.5], ["Ca", "1c", 0, 0.5, 0], ["Ca", "1e", 0.5, 0.5, 0], ["Ca", "1f", 0.5, 0, 0.5], ["Ca", "1g", 0, 0.5, 0.5], ["Bi", "4u", 0.2501, 0.2544, 0.7489], ["Sb", "4u", 0.2487, 0.2557, 0.2508], ["O", "4u", 0.0174, 0.2273, 0.3042], ["O", "4u", 0.2224, 0.4846, 0.3172], ["O", "4u", 0.3098, 0.2023, 0.4783], ["O", "4u", 0.1927, 0.3051, 0.022], ["O", "4u", 0.2662, 0.0251, 0.1939], ["O", "4u", 0.4777, 0.2971, 0.1966]], "relaxed_in": "r²SCAN", "starting_structure": "a calculated one from the Materials Project"}, "values": {"mean_charges_e": {"Sr": 1.65, "Ca": 1.63, "Bi": 1.97, "Sb": 3.03, "O": -1.38}, "mean_basin_volumes_Å3": {"Sr": 17.2, "Ca": 12.7, "Bi": 16.9, "Sb": 9.0, "O": 14.7}}, "ground_state": {"method": "r²SCAN", "program": "our DFT code", "energy_above_hull_meV_per_atom": 69, "magnetic_order": "none"}, "notes_on_the_results": {"notes": ["The remaining notes are on the crystal's structure and ground state.", "The crystal's relaxation moved far from the starting structure.", "Learned potentials relaxed some other structures of this formula and put them higher, and DFT didn't calculate them, so one may still be lower.", "The ground state's band edges weren't searched for again with spin–orbit coupling, so its gap with that may be too wide.", "Without spin–orbit coupling, a wide gap in r²SCAN of an oxide of Bi is typically within about 10% of the measured edge of absorption."]}, "run_times": {"this_property": ["Our DFT code, r²SCAN single point with Bader charges (40 atoms, 96 k-points): 57 s on 16 vCPUs (Intel Xeon)."]}}